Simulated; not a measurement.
{"formula": "Na3Fe2(PO4)3", "space_group": "C2/c", "property": "effective masses", "method": {"name": "r²SCAN+U without spin–orbit coupling or phonons, as the bare bands' conductivity masses, averaged over each edge's carriers at 300 K", "program": "The DFT code and BoltzTraP2 26.3.1"}, "notes": ["A carrier's mass is the harmonic mean over directions.", "The distance to the next band is the least at one k-point, among the states within 0.1 eV of the edge.", "The moments are held in their order, which a real crystal may have lost at 300 K. Another order, even of nearly the same energy, can halve or double a heavy mass.", "Values are capped at 50 mₑ. A heavier mass is only rough, and the interpolation's noise can make it far too light.", "These masses can depend strongly on the U, and with the same U two codes differed by a quarter in one of our tests. Real carriers in such a crystal may hop as small polarons, which are left out.", "Coordinates of k are in the reciprocal axes of the conventional cell.", "The remaining notes are on the crystal's structure and ground state.", "In our tests on oxides, the gap in r²SCAN with a U missed measured ones by 0.5 eV on average, and was about as often too wide as too narrow.", "r²SCAN+U can choose the wrong magnetic order, or give one to a crystal that really has none."], "caution": "Some of these results are doubtful; see the notes after them.", "structure": {"cell": {"a": 15.149, "b": 8.778, "c": 8.814, "beta": 125.65}, "sites": [["Na", "4c", 0.25, 0.25, 0], ["Na", "8f", 0.1784, 0.0695, 0.2412], ["Fe", "8f", 0.1027, 0.2557, 0.5573], ["P", "4e", 0, 0.955, 0.25], ["P", "8f", 0.1495, 0.4017, 0.2625], ["O", "8f", 0.0421, 0.3315, 0.1037], ["O", "8f", 0.073, 0.0552, 0.4247], ["O", "8f", 0.0785, 0.1419, 0.7343], ["O", "8f", 0.1574, 0.4253, 0.7481], ["O", "8f", 0.1686, 0.3682, 0.4503], ["O", "8f", 0.2383, 0.3262, 0.2518]], "relaxed_in": "r²SCAN+U (U = 2.5 eV on Fe)", "starting_structure": "a calculated one from the Materials Project"}, "values": {"electron_mass_mₑ": "over 50", "electron_masses_by_direction_mₑ": {"along b": "over 50", "at 2° from a": "over 50", "at 2° from the normal to the ab plane": "over 50"}, "electron_density_of_states_mass_mₑ": 34, "effective_density_of_conduction_states_at_300_K_per_cm3": 5e+21, "conduction_bottom_at": "zone-boundary point k = (0.5, 0.5, 0)", "distance_to_the_next_conduction_band_of_its_spin_eV": 0.0, "hole_mass_mₑ": 2.7, "hole_masses_by_direction_mₑ": {"along b": 1.9, "at 9° from a": 2.1, "at 9° from the normal to the ab plane": 11}, "hole_density_of_states_mass_mₑ": 2.9, "effective_density_of_valence_states_at_300_K_per_cm3": 1.3e+20, "valence_top_at": "Γ", "distance_to_the_next_valence_band_of_its_spin_eV": 0.03}, "ground_state": {"method": "r²SCAN+U", "program": "dft", "energy_above_hull_meV_per_atom": 0, "magnetic_order": "antiferromagnetic"}, "notes_on_the_results": {"notes": ["Electrons, whose edge lies at the zone-boundary point k = (0.5, 0.5, 0): 97 mₑ along b, 110 at 2° from a and 520 at 2° from the normal to the ab plane, with a harmonic mean of 140. Their density-of-states mass, with all bands and valleys, is 34.2 mₑ. At the edge's own wavevector, the next band of its spin lies 0.03 eV higher. Among the states within 0.1 eV of the edge, that vertical distance falls to zero."], "on_the_method": {"known_error": "We have no test on magnets or on bands as narrow as its electrons', whose masses depend strongly on the functional and the U, and whose real carriers often hop as small polarons."}}, "run_times": {"this_property": ["r²SCAN+U single point with band energies, 6 runs (40 atoms, 72 k-points, spin-polarised): from 31 s (bands at 1 k-point) to 3.4 min (bands at 320 k-points) on 16 vCPUs (AMD EPYC), summing to 13 min.", "BoltzTraP2, band interpolation and Boltzmann transport (40 atoms, 28 bands, 522 irreducible k-points): 9 s on 4 vCPUs (AMD EPYC).", "Together these used 3.4 vCPU-hours."]}}